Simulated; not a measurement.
{"formula": "Rb2Cu2USe4", "space_group": "C2/m", "property": "magnetic ground state among collinear orders", "method": {"name": "r²SCAN+rVV10", "program": "dft", "known_error": "On compounds of Ce, Yb and the actinides in our tests, it told rightly whether a magnet has a net moment or is an antiferromagnet in 29 of 41, and gave moments to 30 of 43 that have no magnetic order. Its competing phases and elements may have used any of our builds. Put on one zero, their energies agreed within 0.13 meV per atom in nine of ten, but about one magnetic run in fifty ended in another state."}, "notes": ["The moments are spins alone, and a site's is that within a sphere whose radius is about 0.4 of its atom's shortest bond.", "A label such as Se1 counts that element's sites, in the structure's order.", "The values with spin–orbit coupling rest on a further run, with no atom moved and the spins started along c. All the others leave it out. A small change in an actinide's spin doesn't show that the coupling matters little.", "A partly filled 5f shell has several states in r²SCAN, and a calculation can end in one that is up to 0.1 eV per atom above the lowest, with another gap and another ranking of the magnetic orders.", "The moments on uranium are the spins alone, without the orbital moment, which opposes the spin and is usually as large or larger. The real moments on uranium, and their order, may be quite different, or they may vanish.", "r²SCAN puts the filled 5f levels of uranium too high and the empty ones too low, so the real gap may be much wider than r²SCAN's."], "caution": "Some of these results are doubtful; see the notes after them.", "structure": {"cell": {"a": 14.896, "b": 4.118, "c": 8.035, "beta": 109.19}, "sites": [["Rb", "4i", 0.136, 0, 0.5609], ["Cu", "4i", 0.3192, 0, 0.0137], ["U", "2a", 0, 0, 0], ["Se", "4i", 0.1988, 0, 0.1695], ["Se", "4i", 0.4783, 0, 0.2323]], "relaxed_in": "r²SCAN+rVV10", "starting_structure": "a calculated one from the Alexandria database"}, "values": {"magnetic_order": "antiferromagnetic", "kind_of_order_is_decided_in_this_method": true, "net_moment_μB_per_formula_unit": 0.0, "site_moments_μB": {"U": [2.04, -2.04], "Se1": [0.03, -0.03], "Se2": [0.03, -0.03]}, "with_spin_orbit": {"sizes_of_spin_moments_μB": {"U": 1.9}}, "without_it_on_the_same_k_points": {"sizes_of_spin_moments_μB": {"U": 2.04}}, "list_of_orders": [{"order": "the ground state's order (spins opposed in none of the U–U pairs at 4.12 Å, all at 7.73 Å and none at 8.04 Å)", "energy_meV_per_magnetic_atom": -2.6}, {"order": "parallel spins", "energy_meV_per_magnetic_atom": 0}, {"order": "spins opposed in half of the U–U pairs at 4.12 Å, 1/4 at 7.73 Å and none at 8.04 Å", "energy_meV_per_magnetic_atom": 7.3}, {"order": "spins opposed in all of the U–U pairs at 4.12 Å, half at 7.73 Å and none at 8.04 Å", "energy_meV_per_magnetic_atom": 13.8}]}, "ground_state": {"method": "r²SCAN+rVV10", "program": "dft", "energy_above_hull_meV_per_atom": 0}, "notes_on_the_results": {"notes": ["By their coarse meshes of k-points, the list's energies can be several meV off.", "Spins are parallel out to 4.12 Å, and opposed in all of the U–U pairs at 7.73 Å and in none at 8.04 Å. The spins form alternating (100) layers, 7.0 Å apart.", "This is the lowest state found from eight collinear starts. The list's distances and energies, per U, are from rougher runs with fewer k-points, on the structure relaxed from parallel spins. With the full k-points, and relaxed only where that promised a gain, this state lies 2.7 meV per U below parallel spins. Relaxing this order promised next to no gain, so its structure is the one to which the parallel start relaxed. The list leaves out further states, from +13.9 up.", "The ground state's band edges weren't searched for again with spin–orbit coupling, so its gap with that may be too wide."]}}